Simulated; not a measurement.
{"material": "amorphous SiO₂/largely crystalline HfO₂ with an oxide layer of 75% Al and 25% Po", "family": "dipole layers between amorphous silica and largely crystalline hafnia", "design": {"dopant": "Po", "codopant": "Al", "share": 75}, "added_cations_1e14_per_cm2": {"Al": 5.44, "Po": 1.81}, "method": "Learned potentials made this structure. NEP89 quenched the two films, and PET-MAD relaxed them, and then, with every mass set to 25 u, melted the middle of the stack at 5000 K, held it at 3200 K for 4.5 ps, cooled it to 1400 K in 9 ps and then to 100 K, and relaxed it. r²SCAN at 500 eV (PAW, Γ point, dipole correction) then relaxed it for up to 12 steps, towards 0.12 eV/Å. Atoms tagged 0 stayed where the potentials put them, and those tagged 2 moved as one body. The undoped stacks' and crystalline oxides' values were calculated beforehand in the DFT code, with the same PAW files. A threshold shift is the vacuum step of a blank, which is the same stack with a layer of HfO₂, less this stack's.", "check_against_measurements": "This method missed its check: for six elements, differences between mean shifts were 0.32 V off, where 0.25 was allowed and predicting no change gives 0.44. That supports a large change's direction, and not its size. The other quantities are unchecked. Measured with Al alone, in other stacks: +40 mV for each 10¹⁴/cm² (Suarez-Segovia et al., IEEE Electron Device Letters), and +0.12 V for 0.56 nm of its oxide (Zheng et al., IEEE Transactions on Electron Devices, 2022). No measured shift was compared for Po.", "limits": "There is no silicon channel, gate metal or fixed charge, and the layer was put at the interface by hand. The potentials have no explicit long-range electrostatics. PET-MAD's energies favour large dipoles more than r²SCAN's do, so it probably exaggerates differences between layers. The slab's free faces can set its gap. The melt's height is fixed by an assumed volume for each oxide, which the added thickness mostly repeats.", "note": "This is one small glass. Its step scatters from glass to glass by 0.6 to 1.2 V, depending on the layer, so only the mean of many is a prediction. A state's shares are as the DFT code divides it among the atoms, and another division would give other shares.", "zero_of_the_shifts": "The blank only adds HfO₂ to HfO₂, which should shift nothing, yet its vacuum step lies 0.26 ± 0.05 V from that of the stack with no layer, for an unknown cause. So the zero of these shifts is unsure by about that much, and those from the blank were mostly more negative than the measured ones.", "threshold_shift_of_all_cells_V": {"mean": -0.368, "standard_error": 0.079, "cells": 126, "mean_from_the_stack_with_no_layer": -0.106}, "r2SCAN": {"vacuum_step_hafnia_less_silica_eV": -1.451, "slab_gap_eV": 3.38, "highest_filled_state_shares": {"O": 0.93, "Si": 0.0, "Hf": 0.01, "Al": 0.05, "Po": 0.0}, "lowest_empty_state_shares": {"O": 0.49, "Si": 0.01, "Hf": 0.13, "Al": 0.02, "Po": 0.34}, "threshold_shift_V": -0.193, "largest_force_left_eV_per_angstrom": 0.115, "dopants": {"Al": {"effective_coordination_number": 3.99, "oxygen_bond_angstrom": 1.792, "share_of_its_oxygens_on_Si": 0.45, "share_of_its_oxygens_on_Hf": 0.55}, "Po": {"effective_coordination_number": 3.43, "oxygen_bond_angstrom": 2.062, "share_of_its_oxygens_on_Si": 0.5, "share_of_its_oxygens_on_Hf": 0.62}}, "Si_O_Si_bridges": 41, "oxygens_on_one_Si": 14, "O_O_bonds": 0}, "structure_from_the_learned_potentials": {"cell_angstrom": [10.5, 10.5, 29.0], "elements": "O Si Si O O Si Si O O Si O O Si O O O O O Si O O O O O O O O O Si O O Si O O O Si Si O O O Si O O O Si O O Si O O Si Si Si O Si O O O O Si O O Si Si Si O Si Si O O O O O O Hf O Hf Hf O O O O Hf Hf O Hf O O O O O O Hf Hf O O Hf Hf O O Hf O O Hf Hf O O O O Hf Hf O O Hf O O Hf O O O O O Hf O O Hf O Hf O Hf O O O O Hf O O O Hf O O O O Hf Al O O Al Al O O O O Po Al Al O O O Al O O O O Po", "tags": "011101000001011010001111010101010000000011110111101000111001010111011001112211222121221112221211221122122221111211211122121212111222221211221121111111111111111111111", "positions_angstrom": [[0.079, 10.281, 7.81], [6.275, 3.031, 14.238], [7.04, 6.567, 10.126], [1.205, 3.474, 9.958], [1.404, 2.57, 7.606], [6.91, 3.606, 9.188], [5.028, 10.358, 7.174], [2.867, 2.865, 5.496], [10.083, 4.404, 7.829], [9.795, 4.608, 6.218], [2.537, 8.238, 8.578], [8.428, 3.323, 9.726], [1.362, 2.436, 5.984], [8.999, 8.83, 12.192], [1.776, 1.908, 12.307], [9.0, 10.304, 5.65], [8.61, 6.865, 10.522], [5.268, 10.115, 8.753], [1.043, 3.939, 8.406], [8.203, 4.44, 5.867], [8.594, 9.348, 9.571], [6.515, 7.992, 9.537], [9.992, 2.967, 11.823], [0.332, 8.594, 10.295], [4.459, 1.349, 6.87], [5.34, 9.554, 14.164], [0.972, 0.906, 5.594], [4.306, 8.212, 10.619], [0.024, 10.211, 6.172], [1.579, 4.549, 12.273], [4.045, 9.175, 6.641], [1.789, 1.397, 13.891], [6.815, 3.069, 7.65], [0.403, 8.743, 5.651], [2.076, 5.134, 8.011], [9.358, 0.05, 8.862], [3.682, 5.298, 8.233], [0.218, 3.483, 5.457], [10.279, 6.094, 5.768], [7.656, 1.917, 5.531], [4.469, 6.625, 10.98], [1.117, 6.966, 13.113], [6.019, 6.297, 11.381], [0.716, 2.442, 14.596], [0.621, 7.326, 6.391], [4.049, 5.568, 9.784], [3.238, 1.297, 14.499], [5.503, 9.204, 10.074], [5.813, 10.35, 11.154], [2.228, 7.192, 6.18], [0.616, 6.709, 14.656], [4.264, 2.882, 6.342], [7.805, 0.562, 6.396], [8.265, 0.832, 7.941], [8.999, 2.273, 10.758], [5.94, 2.778, 10.166], [6.884, 5.26, 9.171], [6.435, 10.212, 6.392], [4.238, 3.925, 7.599], [1.873, 6.11, 11.972], [4.31, 6.599, 7.479], [1.487, 6.457, 10.401], [3.308, 7.849, 7.189], [1.078, 3.207, 11.565], [1.188, 7.642, 9.288], [9.863, 1.093, 10.012], [7.058, 3.302, 6.079], [9.256, 8.351, 10.661], [3.459, 6.328, 12.192], [5.545, 3.432, 5.462], [0.199, 7.421, 7.976], [5.438, 4.181, 15.047], [6.638, 0.044, 18.715], [4.715, 10.456, 16.403], [4.213, 3.742, 22.017], [0.331, 3.745, 23.491], [5.529, 8.94, 19.409], [10.441, 9.644, 16.021], [5.628, 5.497, 21.534], [3.098, 5.492, 21.729], [2.772, 0.24, 23.54], [9.206, 0.371, 16.953], [6.876, 1.991, 23.117], [0.282, 5.557, 19.45], [8.35, 5.492, 21.729], [6.877, 8.99, 23.117], [4.423, 0.26, 19.833], [6.359, 1.656, 15.219], [9.366, 5.618, 17.969], [8.022, 7.24, 23.541], [5.582, 3.745, 23.489], [5.625, 1.995, 21.532], [5.604, 5.523, 19.375], [1.628, 8.989, 23.119], [9.795, 0.199, 19.847], [9.596, 3.857, 19.937], [1.627, 5.491, 23.12], [4.214, 7.242, 22.018], [3.866, 5.336, 17.914], [9.82, 7.293, 19.995], [1.627, 1.991, 23.117], [0.331, 0.244, 23.49], [6.877, 7.394, 18.974], [9.464, 3.742, 22.017], [9.463, 7.243, 22.017], [0.33, 7.246, 23.493], [0.376, 1.996, 21.534], [1.581, 1.624, 17.367], [4.074, 2.198, 18.09], [7.3, 0.471, 16.755], [2.983, 7.128, 17.309], [3.1, 8.991, 21.729], [9.877, 2.525, 17.96], [8.076, 7.218, 17.342], [8.023, 0.24, 23.54], [1.848, 6.608, 15.751], [3.158, 0.251, 17.847], [4.385, 3.827, 19.938], [2.772, 7.238, 23.542], [3.099, 1.993, 21.728], [1.59, 7.057, 18.796], [8.349, 8.992, 21.729], [0.554, 1.733, 19.384], [2.773, 3.741, 23.543], [1.775, 0.08, 19.42], [9.463, 0.242, 22.016], [4.847, 7.105, 16.04], [5.733, 1.963, 19.326], [6.978, 8.849, 16.57], [4.212, 0.242, 22.016], [5.58, 0.246, 23.49], [0.378, 5.496, 21.535], [8.349, 1.993, 21.727], [5.58, 7.245, 23.493], [0.38, 8.935, 19.266], [0.377, 8.995, 21.533], [1.609, 3.878, 19.018], [1.643, 9.332, 17.119], [6.878, 5.491, 23.119], [5.628, 8.995, 21.534], [4.512, 7.154, 19.968], [3.995, 8.768, 18.076], [8.023, 3.741, 23.542], [8.257, 3.82, 18.246], [4.879, 0.665, 14.634], [7.889, 1.497, 11.661], [7.582, 6.176, 15.494], [6.102, 1.558, 11.441], [3.296, 3.755, 18.563], [8.928, 3.666, 16.123], [6.84, 3.815, 19.7], [7.033, 2.253, 17.76], [8.659, 10.297, 14.673], [0.515, 3.348, 16.405], [8.57, 4.828, 14.819], [5.394, 8.803, 15.71], [5.523, 2.167, 13.026], [9.644, 8.469, 17.686], [6.635, 5.268, 17.573], [5.887, 5.612, 15.926], [10.244, 5.339, 14.647], [10.158, 7.933, 15.088], [0.929, 10.474, 14.159], [7.648, 3.755, 13.788], [9.46, 0.17, 12.949]]}, "structure_after_r2SCAN": {"cell_angstrom": [10.5, 10.5, 29.0], "elements": "O Si Si O O Si Si O O Si O O Si O O O O O Si O O O O O O O O O Si O O Si O O O Si Si O O O Si O O O Si O O Si O O Si Si Si O Si O O O O Si O O Si Si Si O Si Si O O O O O O Hf O Hf Hf O O O O Hf Hf O Hf O O O O O O Hf Hf O O Hf Hf O O Hf O O Hf Hf O O O O Hf Hf O O Hf O O Hf O O O O O Hf O O Hf O Hf O Hf O O O O Hf O O O Hf O O O O Hf Al O O Al Al O O O O Po Al Al O O O Al O O O O Po", "tags": "011101000001011010001111010101010000000011110111101000111001010111011001112211222121221112221211221122122221111211211122121212111222221211221121111111111111111111111", "positions_angstrom": [[0.079, 10.281, 7.81], [6.222, 3.091, 14.06], [7.046, 6.552, 10.087], [1.194, 3.479, 9.943], [1.404, 2.57, 7.606], [6.905, 3.612, 9.172], [5.028, 10.358, 7.174], [2.867, 2.865, 5.496], [10.083, 4.404, 7.829], [9.795, 4.608, 6.218], [2.537, 8.238, 8.578], [8.422, 3.349, 9.72], [1.362, 2.436, 5.984], [8.968, 8.781, 12.144], [1.777, 1.885, 12.186], [9.0, 10.304, 5.65], [8.624, 6.819, 10.464], [5.268, 10.115, 8.753], [1.043, 3.939, 8.406], [8.203, 4.44, 5.867], [8.614, 9.324, 9.549], [6.53, 7.974, 9.493], [9.99, 2.99, 11.808], [0.344, 8.567, 10.3], [4.459, 1.349, 6.87], [5.329, 9.648, 13.921], [0.972, 0.906, 5.594], [4.332, 8.201, 10.6], [0.024, 10.211, 6.172], [1.604, 4.545, 12.252], [4.045, 9.175, 6.641], [1.742, 1.334, 13.747], [6.815, 3.069, 7.65], [0.403, 8.743, 5.651], [2.076, 5.134, 8.011], [9.358, 0.05, 8.862], [3.682, 5.298, 8.233], [0.218, 3.483, 5.457], [10.279, 6.094, 5.768], [7.656, 1.917, 5.531], [4.487, 6.615, 10.963], [1.093, 7.014, 12.979], [6.041, 6.296, 11.358], [0.614, 2.328, 14.435], [0.621, 7.326, 6.391], [4.066, 5.547, 9.783], [3.172, 1.265, 14.411], [5.529, 9.184, 10.048], [5.898, 10.316, 11.119], [2.228, 7.192, 6.18], [0.548, 6.72, 14.496], [4.264, 2.882, 6.342], [7.805, 0.562, 6.396], [8.265, 0.832, 7.941], [8.986, 2.302, 10.75], [5.935, 2.771, 10.135], [6.862, 5.256, 9.131], [6.435, 10.212, 6.392], [4.238, 3.925, 7.599], [1.89, 6.103, 11.917], [4.31, 6.599, 7.479], [1.507, 6.426, 10.35], [3.308, 7.849, 7.189], [1.077, 3.216, 11.536], [1.194, 7.632, 9.273], [9.835, 1.095, 10.023], [7.058, 3.302, 6.079], [9.265, 8.304, 10.625], [3.47, 6.33, 12.171], [5.545, 3.432, 5.462], [0.199, 7.421, 7.976], [5.378, 4.239, 14.851], [6.659, 0.106, 18.486], [4.783, 10.528, 16.187], [4.2, 3.822, 21.74], [0.318, 3.825, 23.215], [5.525, 9.019, 19.136], [10.413, 9.665, 15.827], [5.616, 5.577, 21.258], [3.086, 5.572, 21.452], [2.76, 0.321, 23.263], [9.248, 0.457, 16.75], [6.864, 2.071, 22.841], [0.273, 5.628, 19.17], [8.337, 5.572, 21.453], [6.865, 9.071, 22.841], [4.417, 0.346, 19.548], [6.38, 1.74, 15.035], [9.386, 5.68, 17.655], [8.009, 7.32, 23.264], [5.569, 3.825, 23.213], [5.613, 2.075, 21.255], [5.586, 5.614, 19.111], [1.615, 9.07, 22.842], [9.784, 0.267, 19.573], [9.562, 3.978, 19.667], [1.614, 5.571, 22.843], [4.201, 7.322, 21.742], [3.869, 5.424, 17.641], [9.79, 7.354, 19.72], [1.614, 2.071, 22.841], [0.319, 0.325, 23.214], [6.859, 7.456, 18.698], [9.452, 3.822, 21.741], [9.451, 7.324, 21.741], [0.318, 7.326, 23.217], [0.364, 2.076, 21.257], [1.543, 1.683, 17.124], [4.051, 2.285, 17.802], [7.33, 0.534, 16.532], [2.97, 7.223, 17.072], [3.087, 9.071, 21.453], [9.85, 2.624, 17.73], [8.07, 7.272, 17.064], [8.01, 0.321, 23.263], [1.77, 6.593, 15.587], [3.145, 0.332, 17.551], [4.351, 3.899, 19.657], [2.759, 7.319, 23.265], [3.086, 2.074, 21.452], [1.587, 7.158, 18.565], [8.336, 9.073, 21.453], [0.543, 1.762, 19.109], [2.76, 3.821, 23.266], [1.778, 0.122, 19.14], [9.45, 0.323, 21.74], [4.834, 7.196, 15.792], [5.704, 2.042, 19.061], [6.992, 8.906, 16.321], [4.2, 0.323, 21.74], [5.568, 0.326, 23.213], [0.366, 5.576, 21.258], [8.337, 2.073, 21.451], [5.568, 7.325, 23.216], [0.368, 8.98, 19.048], [0.365, 9.075, 21.257], [1.59, 3.988, 18.669], [1.671, 9.382, 16.794], [6.865, 5.571, 22.842], [5.615, 9.075, 21.258], [4.491, 7.234, 19.688], [3.973, 8.856, 17.821], [8.01, 3.821, 23.265], [8.221, 3.906, 17.991], [4.878, 0.752, 14.412], [7.879, 1.524, 11.661], [7.542, 6.228, 15.221], [6.092, 1.531, 11.374], [3.285, 3.845, 18.268], [8.858, 3.689, 15.856], [6.81, 3.906, 19.441], [7.032, 2.309, 17.539], [8.589, 10.315, 14.502], [0.431, 3.372, 16.159], [8.51, 4.863, 14.561], [5.411, 8.882, 15.455], [5.41, 2.152, 12.919], [9.637, 8.538, 17.46], [6.633, 5.352, 17.309], [5.85, 5.695, 15.683], [10.192, 5.346, 14.411], [10.068, 7.928, 14.927], [0.892, 10.4, 13.913], [7.556, 3.821, 13.518], [9.418, 0.138, 12.805]]}, "run_times": ["melt and quench of 2 cells with the learned potential PET-MAD, 64 runs (165 atoms): 3,810 to 7,407 s each on 4 vCPUs (AMD EPYC).", "r²SCAN relaxation, 127 runs (165 atoms): 298 to 1,766 s each on 16 vCPUs (AMD EPYC, Intel Xeon).", "HSE06 single point, 4 runs (165 atoms): 636 to 881 s each on 16 vCPUs (AMD EPYC, Intel Xeon)."]}